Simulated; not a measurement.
{"formula": "RhIrAl4", "space_group": "C2/m", "property": "relaxed structure and formation energy", "method": {"name": "r²SCAN", "program": "dft", "known_error": "On alloys and other crystals with few anions or none in our tests, it missed measured formation enthalpies by 0.05 eV per atom and volumes by 1.5% on average. Its competing phases and elements may have used any of our builds. Put on one zero, their energies agreed within 0.13 meV per atom in nine of ten, but about one magnetic run in fifty ended in another state."}, "notes": ["A learned potential took the relaxation's first steps, and DFT finished it. No distortion of lower symmetry was looked for, except any that an order of spins or orbitals brings, so the crystal may be unstable against one.", "The values with spin–orbit coupling rest on a further run, with no atom moved. All the others leave it out.", "The hull is built from a list of measured and predicted phases of these elements, in the same method. Most of those were relaxed by a learned potential and then loosely by DFT, which in a few left the potential's cell as it was.", "In our tests the cohesive energies of 22 transition metals missed by 0.4 eV per atom on average, and a compound carries its elements' errors in proportion.", "The states at the Fermi level are averaged over about 0.1 eV.", "A label such as Al1 counts that element's sites, in the structure's order.", "The formation energy is relative to fcc Rh, fcc Ir and fcc Al.", "Our list of phases has no other structure of this formula, so none was compared."], "values": {"formation_energy_eV_per_atom": -0.826, "energy_above_hull_meV_per_atom": 63, "cohesive_energy_eV_per_atom": 5.31, "band_gap_eV": 0.0, "states_at_fermi_level_per_eV_per_atom": 0.19, "unenhanced_sommerfeld_coefficient_mJ_per_K2_per_mol_of_atoms": 0.44, "density_g_per_cm3": 7.98, "volume_Å3_per_atom": 13.97, "magnetic_order": "none", "formation_energy_with_spin_orbit_eV_per_atom": -0.817, "band_gap_with_spin_orbit_eV": 0.0, "states_at_fermi_level_with_spin_orbit_per_eV_per_atom": 0.19, "dimensions_of_bonding": 3, "is_polar": false, "nearest_neighbours_Å": {"Al–Al": 2.6, "Ir–Al": 2.64, "Rh–Al": 2.64}, "neighbours": {"Rh": "10 Al (4 at 2.64, 4 at 2.65 and 2 at 2.74 Å) and 2 Ir at 2.92 Å [cuboctahedron]", "Ir": "10 Al (4 at 2.64, 4 at 2.65 and 2 at 2.73 Å) and 2 Rh at 2.92 Å [cuboctahedron]", "Al1": "7 Al at 2.60 to 2.93 Å, 2 Rh at 2.65 Å and 3 Ir (2 at 2.65 and 1 at 2.73 Å) [cuboctahedron]", "Al2": "7 Al at 2.60 to 2.93 Å, 3 Rh (2 at 2.64 and 1 at 2.74 Å) and 2 Ir at 2.64 Å [cuboctahedron]"}, "shortest_distances_of_other_pairs_Å": {"Rh–Rh": 3.56, "Ir–Ir": 3.56}, "lowest_mixture_of_other_formulas": [{"formula": "Ir2Al5", "space_group": "P6_3/mmc", "share_of_atoms": 0.583, "formation_energy_eV_per_atom": -0.814, "structure_is_by_analogy": true}, {"formula": "RhAl", "space_group": "Pm-3m", "share_of_atoms": 0.222, "formation_energy_eV_per_atom": -1.167, "structure_is_from": "the Materials Project"}, {"formula": "Rh2Al5", "space_group": "P6_3/mmc", "share_of_atoms": 0.194, "formation_energy_eV_per_atom": -0.797, "structure_is_from": "the Materials Project"}], "energy_above_that_mixture_meV_per_atom": 63}, "structure": {"cell": {"a": 8.582, "b": 3.559, "c": 5.835, "beta": 109.85}, "sites": [["Rh", "2a", 0, 0, 0], ["Ir", "2c", 0, 0, 0.5], ["Al", "4i", 0.3379, 0, 0.6696], ["Al", "4i", 0.3396, 0, 0.169]], "relaxed_in": "r²SCAN", "before_relaxation": {"source": "a calculated one from the Alexandria database", "space_group": "C2/m", "cell": {"a": 8.628, "b": 3.59, "c": 5.883, "beta": 109.9}, "sites": [["Rh", "2a", 0, 0, 0], ["Ir", "2c", 0, 0, 0.5], ["Al", "4i", 0.3378, 0, 0.6695], ["Al", "4i", 0.3395, 0, 0.169]]}}, "notes_on_the_results": {"notes": ["No lower state came from starting with parallel or opposed spins."]}, "run_times": {"relaxation_and_ground_state": ["The learned potential PET-MAD, first guess at the structure, which DFT may not use (6 atoms): 12 s on 4 vCPUs (AMD EPYC).", "r²SCAN single point, 9 runs (6 atoms): from 5 s (400 k-points, light settings) to 18 s (400 k-points, spin-polarised, light settings) on 4 vCPUs (AMD EPYC), summing to 83 s.", "r²SCAN single point, 5 runs (12 atoms, 200 k-points, spin-polarised, light settings): 6 to 10 s each on 16 vCPUs (AMD EPYC), summing to 39 s.", "r²SCAN relaxation, 2 runs (6 atoms): 8 s (480 k-points, 6 steps) and 11 s (1,200 k-points, 4 steps) on 16 vCPUs (AMD EPYC).", "r²SCAN single point with band energies (6 atoms, 576 k-points, bands at 766 k-points): 8 s on 16 vCPUs (AMD EPYC).", "r²SCAN single point with density of states (6 atoms, 240 k-points, 1,920-point k-mesh for the density of states): 7 s on 16 vCPUs (AMD EPYC).", "r²SCAN+SOC single point with density of states (6 atoms, 240 k-points, 1,920-point k-mesh for the density of states): 17 s on 16 vCPUs (AMD EPYC).", "Together these used 30 vCPU-minutes."]}}